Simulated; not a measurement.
{"formula": "Ba2BiCoO6", "space_group": "I4/mmm", "property": "core-level binding energy in X-ray photoemission", "of": {"line": "Ba 3d5/2"}, "method": {"name": "r²SCAN+U (U = 2.3 eV on Co) without the valence electrons' spin–orbit coupling, with a core electron taken out of one atom in a supercell of 60 atoms, and the valence electrons relaxed (ΔSCF)", "program": "dft", "known_error": "We have set no line with a U against a measurement. Without one, r²SCAN's own energies in crystals with a gap were usually too high, by up to 1.3 eV for a 1s line and 3.8 for others."}, "notes": ["The spins were started in the crystal's antiferromagnetic order.", "Counted from the valence band's top, an energy tells as much of that top as of the atom's charge, and a spectrum that is counted from the Fermi level would lie higher.", "The energies are the calculation's own, with no measured line to set their scale. In the supercell, the DFT code's search for a lower state of the electrons was off. Satellites, vibrations and surfaces are left out.", "The remaining notes are on the crystal's structure and ground state.", "In our tests on oxides, the gap in r²SCAN with a U missed measured ones by 0.5 eV on average, and was about as often too wide as too narrow.", "r²SCAN+U can choose the wrong magnetic order, or give one to a crystal that really has none."], "caution": "The crystal's structure or ground state is in some doubt; see the notes after the results.", "values": {"binding_energy_from_the_valence_band_top_eV": 776.95, "counted_from": "the valence band's top"}, "structure": {"cell": {"a": 5.92, "c": 8.066}, "sites": [["Ba", "4d", 0, 0.5, 0.25], ["Bi", "2a", 0, 0, 0], ["Co", "2b", 0, 0, 0.5], ["O", "4e", 0, 0, 0.2686], ["O", "8h", 0.249, 0.249, 0]], "relaxed_in": "r²SCAN+U (U = 2.3 eV on Co)", "starting_structure": "a calculated one from the Alexandria database"}, "ground_state": {"method": "r²SCAN+U", "program": "dft", "energy_above_hull_meV_per_atom": 15, "magnetic_order": "antiferromagnetic", "kind_of_order_is_decided_in_this_method": false}, "notes_on_the_results": {"notes": ["The same calculation in plain r²SCAN gives 777.33 eV.", "The hole leaves the supercell charged. The DFT code adds 0.20 eV for its periodic images, with the electrons' permittivity of 9.5 to 10.5 that it gives in PBEsol+U.", "The remaining notes are on the crystal's structure and ground state.", "The crystal's relaxation began in space group I4/m with 10 atoms in the primitive cell, and ended within 0.03 Å of the higher symmetry of space group I4/mmm.", "In its magnetic order, a distortion strains the crystal by up to 0.2%, which is averaged out in the structure that is given."]}, "run_times": {"this_property": ["r²SCAN+U single point (20 atoms, 30 k-points, spin-polarised): 28 s on 4 vCPUs (Intel Xeon).", "PBEsol+U DFPT permittivity and Born charges with their ground state (20 atoms, 108 k-points, further k-points of its own for the field's response, spin-polarised): 6.0 min on 16 vCPUs (Intel Xeon).", "pydefect, image-charge correction: 2 s on 4 vCPUs (AMD EPYC).", "r²SCAN+U ΔSCF core-level binding energy from a ground state and a core-hole run (60 atoms, 10 k-points, spin-polarised): 3.1 min on 16 vCPUs (Intel Xeon).", "r²SCAN single point (20 atoms, 30 k-points, spin-polarised): 2.2 min on 4 vCPUs (Intel Xeon).", "r²SCAN ΔSCF core-level binding energy from a ground state and a core-hole run (60 atoms, 10 k-points, spin-polarised): 3.6 min on 16 vCPUs (Intel Xeon).", "Together these used 3.6 vCPU-hours."]}}